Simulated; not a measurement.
{"formula": "SrCu3Sn4O12", "space_group": "Im-3", "property": "refractive index and optical absorption", "method": {"name": "r²SCAN by independent particles, moved to HSE06's gap, without excitons, local fields, phonons or spin–orbit coupling", "program": "dft", "known_error": "We have no test on magnets, and in our tests on 54 other crystals with direct gaps over 1.2 eV, it missed the refractive index measured below the gap by 3% on average."}, "notes": ["In a magnet one shift for all transitions is crude, and those within an ion's own shell, which colour many such crystals, are missing.", "The onsets share the error of HSE06's gap. In our tests on nine magnetic oxides of copper, HSE06's gap was always wider than the measured one, by 1.4 eV on average.", "The remaining notes are on the crystal's structure and ground state.", "r²SCAN can choose the wrong magnetic order, or give one to a crystal that really has none."], "caution": "The crystal's structure or ground state is in some doubt; see the notes after the results.", "values": {"refractive_index_at_long_wavelengths": 2.04, "electronic_permittivity": 4.16, "refractive_index_at_589_nm": 2.1, "abbe_number": 24, "onset_of_direct_absorption_at_1_per_μm_eV": 3.66, "onset_above_band_gap_eV": 0.57, "onset_of_direct_absorption_at_10_per_μm_eV": 4.23, "direct_absorption_at_589_nm_per_μm": 0, "efficiency_of_an_ideal_solar_cell_0.5_μm_thick_by_direct_absorption_percent": 0.9}, "structure": {"cell": {"a": 7.696}, "sites": [["Sr", "2a", 0, 0, 0], ["Cu", "6b", 0, 0.5, 0.5], ["Sn", "8c", 0.25, 0.25, 0.25], ["O", "24g", 0, 0.1726, 0.3097]], "relaxed_in": "r²SCAN", "starting_structure": "a calculated one from the Materials Project"}, "ground_state": {"method": "r²SCAN", "program": "dft", "energy_above_hull_meV_per_atom": 23, "magnetic_order": "ferromagnetic"}, "notes_on_the_results": {"notes": ["Every transition is moved up by 1.40 eV, which makes the least direct gap 3.08 eV, as in HSE06. That is also its band gap.", "The transition across r²SCAN's least direct gap, at Γ, is forbidden or nearly so: its Kane energy 2|p|²/m is under 0.01 eV. The first transition at that point whose mean Kane energy is 1 eV or more lies 1.43 eV higher.", "Direct absorption that is under 1 per μm, but can still matter in a thick piece, begins at the least direct gap of 3.08 eV.", "Up to 10 eV, the mean ε₂, smoothed, has peaks of 0.62 at 3.8 eV, 3.2 at 5.0 eV, 3.5 at 5.9 eV and 5.0 at 9.7 eV.", "Sunlight (AM1.5G) offers 1.4 mA/cm² above the band gap of 3.08 eV, of which a film 500 nm thick on a mirror, with no reflection at its front, absorbs 0.4. With only the radiative loss of a perfect absorber with that gap, a film's efficiency would be 0.9%.", "The remaining notes are on the crystal's structure and ground state.", "Without a U, the gap in r²SCAN of a compound with moments on an open d shell can be several times too narrow."]}, "run_times": {"this_property": ["HSE06 single point (20 atoms, 32 k-points, spin-polarised): 89 s on 16 vCPUs (Intel Xeon).", "r²SCAN single point with independent-particle optics, 2 runs (20 atoms, 6×6×6 k-mesh, spin-polarised): 14 s (1 k-point for the optics, 33 empty bands) and 2.2 min (58 empty bands) on 16 vCPUs.", "Together these used 62 vCPU-minutes."]}}